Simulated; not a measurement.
{"step": "N2H4* → NH2NH* + H*", "covered_by": "F*, 12 in the cell, or 10.7 a nm²", "face": "Mo(110)", "about": "Part of a network of reactions for the thermal atomic layer deposition of Mo on itself. The slab was cut from the crystal at rev-vdW-DF2's lattice (a = 3.149 Å), and is 6.7 Å thick, with its lowest 50% of atoms held. In rev-vdW-DF2's tests of this slab with Cl, CO and an adatom, a finer k-mesh than the energies' moved an energy of adsorption by up to 0.03 eV (1.5%), a wider cell (where the site was the same) by 0.02 eV (0.8%), and more held layers by 0.02 eV (0.9%), where the percentages are of those energies' mean size. ", "method": "Plane-wave PAW DFT in our DFT code. rev-vdW-DF2 made the structures and vibrations, from starts that learned potentials proposed, and r²SCAN+rVV10, optB88-vdW and RPBE are single points on those structures. optB88-vdW is close kin to rev-vdW-DF2, so their agreement shows little. RPBE has no dispersion, so it binds large fragments too weakly, to the slab and to each other. A star marks what is adsorbed. Energies are electronic, with no zero-point energy unless they say so. PET-MAD ran with D3 dispersion. The slab is Mo64, with its lowest 32 atoms held, in a cell of 1.12 nm² by 22.5 Å, with a dipole correction. Its k-mesh is 2×2 shifted for structures and 3×3 for energies, which are extrapolated from a Gaussian smearing of 0.2 eV. Each energy had a search for lower electronic states. rev-vdW-DF2's also tested for a magnet, and the other methods have spin only where it found one. In a bond or a structure the slab's atoms are marked (s) and the layer's (l), and z is from the slab's highest atom under the layer alone. Atoms count as bonded within 1.22 times the sum of their covalent radii plus 0.1 Å, and hollows of different stacking aren't told apart. Wavenumbers are with the slab held still, so by the reduced mass the stretch of a bond to one of its atoms is too low, by up to about half where that atom is much the lighter. The layer is held still too, so the stretch of a heavy atom's bond to one of its light atoms can be several times too low. The layer's copies are spectators, and whatever the equation names is added to them. Every structure has that same count, which stay whole on the slab but are arranged anew, and its energy is taken against the layer alone, as its own search arranged it, which needn't be the lowest way. What is added can squeeze the spectators into the rest of a small cell, which can cost more than on a wide face at this coverage. Only a metal atom that is added, bare or in a complex, may bond to spectators, and not if one of its ligands is their like. Any other bond to one counts as another species, and so as another step. Whether such a layer would form, or last at a process's temperature, isn't tested here. Each reactant and product is at its lowest found, in a cell of its own with the whole layer.", "the_layer_alone_in_rev-vdW-DF2": {"copies_by_their_bonds": {"F to 3 Mo": 8, "F to 2 Mo": 4}}, "search": "The learned potential PET-MAD began 18 scans and 40 guesses with the bonds half made, tried tops in 96 further arrangements of the spectators, and refined the lowest. DFT tried 3 of its lowest paths, and a lower one may exist. Moves between sites, of the spectators too, are taken to be faster than the step.", "known_errors": ["Against 15 barriers of small molecules on Ru, Rh, Ir and NiAl, derived from measurements (three are those of functionals that match molecular beams, one of them RPBE), the mean absolute error was 0.41 eV (46% of the mean size) in rev-vdW-DF2, 0.50 (55%) in r²SCAN+rVV10, 0.35 (39%) in optB88-vdW and 0.16 (18%) in RPBE. On average rev-vdW-DF2 put the 7 from the gas 0.56 eV (77%) too low, the 5 splittings on the surface 0.29 eV (31%) too low and the 3 recombinations 0.28 eV (22%) too high. In rev-vdW-DF2, 29 differences between them of over 0.2 eV (0.87 on average) were 58% off, and 86% had the right sign. So rev-vdW-DF2 missed our pass mark (0.2 eV and 25%, with differences under 50% off and 85% right in sign). RPBE met it. Trends between faces are barely tested. No measured case had a halogen, a precursor or a large ligand, or was on Mo or a silicide.", "That check is of clean faces. Among spectators only two values were checked, water's binding among O on Ru and CO's barrier to burning among O on Rh (with 0.44 of a layer, against the measured 0.5), and the mean absolute error was 0.18 eV (20% of the mean size) in rev-vdW-DF2, 0.33 (37%) in r²SCAN+rVV10, 0.18 (21%) in optB88-vdW and 0.27 (30%) in RPBE. These are too few for a pass.", "A lower arrangement may exist. A fragment that is no step's reactant has seldom had such a start.", "Of 161 random states and tops on covered faces, a search twice as long from another seed found one lower by over 0.1 eV for 29 (18%), by 1.12 eV at most, and only a higher one for 25. It found one for 1 of the 2 that had none.", "In 14 random cases with no spin in the narrower cells, VASP's r²SCAN+rVV10 gave the saddles' heights over their two ends within 0.008 eV of this program's on average (1.0% of their mean size), and 0.04 eV at worst."], "outcome": "The top is a saddle that was converged on DFT's forces, with a negative curvature along its mode. DFT relaxations from its two sides gave the structures before and after it. Those could stop at 0.05 eV/Å, so either may be a shelf and no true minimum.", "top_above_the_reactants_eV": {"covered": {"rev-vdW-DF2": 1.1, "r²SCAN+rVV10": 0.9, "optB88-vdW": 1.19, "RPBE": 1.34, "range": "0.44 eV, 39% of their mean size (0.29 eV without RPBE)"}, "clean": {"rev-vdW-DF2": 0.58, "r²SCAN+rVV10": 0.59, "optB88-vdW": 0.63, "RPBE": 0.69}}, "top_above_the_free_molecule_eV": {"covered": {"rev-vdW-DF2": -1.07, "r²SCAN+rVV10": -1.26, "optB88-vdW": -1.0, "RPBE": -0.02, "range": "1.24 eV, 148% of their mean size (0.26 eV without RPBE)", "signs": "too near zero to tell"}, "clean": {"rev-vdW-DF2": -1.15, "r²SCAN+rVV10": -1.29, "optB88-vdW": -1.09, "RPBE": -0.22}}, "top_above_the_products_eV": {"covered": {"rev-vdW-DF2": 1.76, "r²SCAN+rVV10": 1.72, "optB88-vdW": 1.81, "RPBE": 1.89, "range": "0.17 eV, 9% of their mean size (0.09 eV without RPBE)"}, "clean": {"rev-vdW-DF2": 1.83, "r²SCAN+rVV10": 1.93, "optB88-vdW": 1.87, "RPBE": 1.81}}, "reaction_energy_eV": {"covered": {"rev-vdW-DF2": -0.66, "r²SCAN+rVV10": -0.82, "optB88-vdW": -0.62, "RPBE": -0.55, "range": "0.27 eV, 41% of their mean size (0.20 eV without RPBE)", "signs": "agree"}, "clean": {"rev-vdW-DF2": -1.25, "r²SCAN+rVV10": -1.34, "optB88-vdW": -1.24, "RPBE": -1.12}}, "rise_of_the_top_from_the_clean_face_eV": {"rev-vdW-DF2": 0.08, "r²SCAN+rVV10": 0.02, "optB88-vdW": 0.09, "RPBE": 0.2, "range": "0.18 eV, of values near zero (0.07 eV without RPBE)", "signs": "too near zero to tell"}, "rates": {"about": "By transition-state theory, at kT/h over the highest in free energy of the top and the two sides, with no tunnelling, diffusion or count of equivalent paths. Where two fragments meet, a constant is per site, and is to be multiplied by both coverages. The adsorbate's atoms vibrate harmonically on a rigid slab, with imaginary modes and those under 50 cm⁻¹ raised to that, which understates the entropy of what is loosely bound. They leave out the layer's own vibrations and the entropy of its arrangements.", "°C": [200, 300, 400], "forward": {"rev-vdW-DF2_zero_point_change_to_the_top_eV": -0.2, "rev-vdW-DF2_prefactor_over_the_top_at_300_°C_per_s": "7.6e+12", "log10_rate_constant_per_s": {"rev-vdW-DF2": [3.2, 4.9, 6.2], "r²SCAN+rVV10": [5.4, 6.8, 7.7], "optB88-vdW": [2.3, 4.2, 5.6], "RPBE": [0.7, 2.9, 4.4], "range": [4.7, 3.9, 3.3], "range_without_RPBE": [3.1, 2.6, 2.1]}}, "backward": {"rev-vdW-DF2_zero_point_change_to_the_top_eV": -0.04, "rev-vdW-DF2_prefactor_over_the_top_at_300_°C_per_s": "1.3e+13", "log10_rate_constant_per_s": {"rev-vdW-DF2": [-5.3, -2.0, 0.3], "r²SCAN+rVV10": [-4.9, -1.7, 0.6], "optB88-vdW": [-5.8, -2.4, -0.1], "RPBE": [-6.7, -3.2, -0.7], "range": [1.8, 1.5, 1.3], "range_without_RPBE": [0.9, 0.7, 0.7]}}, "from_the_gas": {"about": "Of an ideal gas that is trapped at every collision, and then either leaves or takes this step, on 15 sites a nm². It assumes a free way to where the path begins, which may be a ready hole in the layer, so the real chance may be orders of magnitude lower.", "collisions_per_site_and_s_at_10_Pa": [14000.0, 13000.0, 12000.0], "log10_chance_per_collision_if_the_way_in_is_free": {"rev-vdW-DF2": [0.0, 0.0, 0.0], "r²SCAN+rVV10": [0.0, 0.0, 0.0], "optB88-vdW": [0.0, 0.0, 0.0], "RPBE": [-3.9, -4.0, -4.1], "range": [3.9, 4.0, 4.1], "range_without_RPBE": [0.0, 0.0, 0.0]}}}, "in_rev-vdW-DF2": {"apart": {"N2H4*": "N to 1 Mo (×2)", "H*": "H to 3 Mo", "NH2NH*": "N to 2 Mo; N to 1 Mo"}, "along_the_path": {"before": {"eV_against_the_top_on_the_structures_mesh": -1.01, "parting_N1–H3_Å": 1.03, "bonded": "N to 1 Mo (×2)"}, "top": {"eV_against_the_top_on_the_structures_mesh": 0.0, "parting_N1–H3_Å": 1.32, "bonded": "N to 2 Mo; H to 1 Mo; N to 1 Mo"}, "after": {"eV_against_the_top_on_the_structures_mesh": -1.6, "parting_N1–H3_Å": 2.77, "bonded": "N to 2 Mo; H to 3 Mo; N to 1 Mo"}}, "at_the_top": {"bonds_to_the_slab_Å": {"N1–Mo(s)": [2.22, 2.41], "H3–Mo(s)": [1.89], "N4–Mo(s)": [2.3]}, "own_bonds_Å": {"N1–H2": 1.03, "N1–H3": 1.32, "N1–N4": 1.46, "N4–H5": 1.03, "N4–H6": 1.03}, "bader_charge_e": -0.14, "bader_charges_e": {"N1": -0.71, "H2": 0.4, "H3": 0.08, "N4": -0.73, "H5": 0.39, "H6": 0.43}, "work_function_eV": {"the_layer_alone": 5.59, "with_it": 4.68}, "wavenumbers_cm-1": "1224i 189 231 327 339 457 591 780 908 981 1061 1213 1277 1568 1604 3242 3288 3377", "to_the_nearest_spectators_Å": ["H6–F(l) 2.09", "H6–F(l) 2.33", "N1–F(l) 2.78"], "structure_Å": "N1 0.00 0.00 1.81; H2 0.01 0.58 2.66; H3 1.23 -0.38 1.52; N4 -0.45 -1.36 2.05; H5 0.20 -1.87 2.67; H6 -1.39 -1.35 2.47; Mo(s) 1.30 0.48 -0.16; Mo(s) -1.29 0.67 0.13; Mo(s) -0.44 -2.03 -0.15; F(l) -2.87 -0.33 1.41; F(l) -2.71 -3.08 1.66; F(l) -1.30 2.44 1.50"}}, "doubts": ["The barrier to getting through the layer from the gas has no estimate here, and may be what limits this step."], "run_times": ["a search for a fragment's layers with the learned potential PET-MAD (90 atoms): 5,253 s on 16 vCPUs (AMD EPYC).", "anneals by molecular dynamics, and relaxations with a learned potential, and not DFT (76 atoms): 202 s on one shared H100.", "relaxations with a learned potential, and not DFT (76 atoms): 2 s on one shared H100.", "rev-vdW-DF2 relaxation of a slab in our DFT code, 5 runs (76 atoms): 44 to 162 s each on 16 vCPUs (AMD EPYC, Intel Xeon).", "rev-vdW-DF2 single point on a slab in our DFT code, with a search for lower electronic states, 3 runs (76 to 82 atoms): 23 to 295 s each on 16 vCPUs (AMD EPYC).", "a search for a fragment's poses with the learned potential PET-MAD (70 atoms): 176 s on 16 vCPUs (AMD EPYC).", "a search for a step's saddles with the learned potential PET-MAD, 2 runs (70 to 82 atoms): 830 to 1,137 s each on 16 vCPUs (AMD EPYC, Intel Xeon).", "a search for a fragment's poses among spectators with the learned potential PET-MAD (82 atoms): 211 s on 16 vCPUs (AMD EPYC).", "rev-vdW-DF2 search for a saddle and its ends in our DFT code, with the learned potential PET-MAD choosing the steps (82 atoms): 3,556 s on 16 vCPUs (Intel Xeon).", "r²SCAN+rVV10 single point on a slab in our DFT code, with a search for lower electronic states, 2 runs (76 to 82 atoms): 157 to 183 s each on 16 vCPUs (AMD EPYC, Intel Xeon).", "optB88-vdW single point on a slab in our DFT code, with a search for lower electronic states, 2 runs (76 to 82 atoms): 45 to 63 s each on 16 vCPUs (AMD EPYC).", "RPBE single point on a slab in our DFT code, with a search for lower electronic states, 2 runs (76 to 82 atoms): 31 to 48 s each on 16 vCPUs (AMD EPYC).", "rev-vdW-DF2 force constants of an adsorbate by finite differences in our DFT code (82 atoms): 1,845 s on 16 vCPUs (Intel Xeon)."]}